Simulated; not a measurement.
{"formula": "AgF", "space_group": "Fm-3m", "property": "relaxed structure and ground state", "method": {"name": "PBE", "program": "VASP 6.6.1", "in_general": "The crystal is relaxed with density functional theory in VASP, a plane-wave PAW code, using PBE, a GGA functional, with spin. DFT starts from a learned potential's guess (PET-MAD or PET-OMat) where that lies near the starting structure, and from the starting structure too where the guess goes far. A few collinear magnetic orders are tried wherever a moment survives, and the relaxation keeps the starting symmetry unless such an order lowers it. All this is at 0 K, for perfectly ordered crystals, without zero-point energy, spin–orbit coupling, a Hubbard U or long-range dispersion forces. VASP gives the energies, forces and stresses, and our own optimiser moves the atoms and the cell, with the stress corrected for the finite cutoff."}, "values": {"volume_Å3_per_atom": 15.85, "density_g_per_cm3": 6.64, "formation_energy_eV_per_atom": -0.929, "band_gap_eV": 0.0, "magnetic_order": "none"}, "structure": {"cell": {"a": 5.024}, "sites": [["Ag", "4a", 0, 0, 0], ["F", "4b", 0.5, 0.5, 0.5]], "relaxed_in": "PBE", "starting_structure": "a measured one from the Crystallography Open Database", "before_relaxation": {"space_group": "Fm-3m", "cell": {"a": 4.92}, "sites": [["Ag", "4a", 0, 0, 0], ["F", "4b", 0.5, 0.5, 0.5]]}}, "measured": ["Measured at an unlisted temperature: a = 4.920 Å (Wyckoff, Crystal Structures, volume 1, 1963; COD 9008598). The relaxed volume is 6.5% larger."], "notes_on_the_results": {"notes": ["Relaxed AgF: space group Fm-3m, 2 atoms in the primitive cell, 15.85 Å³ per atom, 6.64 g/cm³", "Neighbours: Ag has 6 F at 2.51 Å [AgF₆ octahedron]. F has 6 Ag at 2.51 Å. The shortest Ag–Ag distance is 3.55 Å.", "Formation energy: −0.929 eV per atom, from fcc Ag (space group Fm-3m) and F₂ molecules.", "Magnetism: no moments. No lower state came from starting with parallel or opposed spins.", "Band gap (PBE): none, as the valence and conduction bands overlap, by at least 0.33 eV. The density of states at the Fermi level, averaged over about 0.1 eV, is 0.18 per eV per atom."]}, "run_times": {"this_calculation": ["VASP, PBE single point, 6 runs (light settings): from 8 s (2 atoms, 8×8×8 k-mesh) to 29 s (2 atoms, 6×6×6 k-mesh, spin-polarised) on 16 vCPUs, summing to 1.8 min.", "The learned potential PET-OMat, finite-difference Hessian to precondition DFT's relaxation, 3 runs (2 atoms): 7 to 12 s each on 4 vCPUs, summing to 29 s.", "VASP, PBE relaxation, 3 runs (2 atoms): from 16 s (11×11×11 k-mesh, 2 steps) to 25 s (12×12×12 k-mesh, 3 steps) on 16 vCPUs (AMD EPYC), summing to 60 s.", "VASP, PBE single point with band energies (2 atoms, 11×11×11 k-mesh, bands at 520 k-points): 36 s on 16 vCPUs (AMD EPYC).", "Together these used 56 vCPU-minutes."]}}